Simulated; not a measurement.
{"formula": "Ba3BiZr2O9", "space_group": "P-3m1", "property": "a calculation that gave no result", "of": {"calculation": "magnetocrystalline anisotropy", "settings": {"functional": "r2SCAN", "self-consistent": false}}, "method": {"name": "magnetocrystalline anisotropy, for the crystal as relaxed in r²SCAN", "program": "dft"}, "notes": ["The remaining notes are on the crystal's structure and ground state.", "Without a U, r²SCAN can turn an insulating oxide or halide with moments into a metal.", "r²SCAN can give a metal moments that are too large, or that the real one lacks, and can choose the wrong order."], "caution": "The crystal's structure or ground state is in some doubt; see the notes after the results.", "structure": {"cell": {"a": 6.028, "c": 7.392}, "sites": [["Ba", "1a", 0, 0, 0], ["Ba", "2d", "1/3", "2/3", 0.3347], ["Bi", "1b", 0, 0, 0.5], ["Zr", "2d", "1/3", "2/3", 0.8399], ["O", "3e", 0.5, 0, 0], ["O", "6i", 0.1718, 0.8282, 0.6746]], "relaxed_in": "r²SCAN", "starting_structure": "a calculated one from the Alexandria database"}, "ground_state": {"method": "r²SCAN", "program": "dft", "energy_above_hull_meV_per_atom": 50, "magnetic_order": "ferromagnetic", "kind_of_order_is_decided_in_this_method": false}, "notes_on_the_results": {"notes": ["The anisotropy is not settled, since the spins' response to spin–orbit coupling could not be solved.", "The remaining notes are on the crystal's structure and ground state.", "The magnetic order is undecided, since a rougher run with opposed spins, which are slight within the atomic spheres, ended near or below parallel spins and wasn't followed up.", "By the formula's charges, its Bi has a partly filled s shell, so in the real crystal those ions may split into two valences, and have no moments. In our tests the lowest forms of BaBiO₃, SrBiO₃ and BiO₂ had two Bi sites and no moments."]}, "run_times": {"this_calculation": ["r²SCAN single point with force-theorem magnetic anisotropy, stopped by an error (15 atoms, 144 k-points, spin-polarised): 31 s on 16 vCPUs (AMD EPYC)."]}}